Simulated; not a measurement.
{"formula": "CrN", "space_group": "Immm", "property": "band gap", "method": {"name": "HSE06, without phonons or spin–orbit coupling", "program": "dft", "known_error": "In our tests on 44 magnetic insulators of 3d metals, HSE06 missed the measured gap, mostly an edge of absorption, by 0.7 eV on average, and was usually too wide."}, "notes": ["Whether the gap is direct is judged in the zone of the magnetic cell, which is 4 times as large as the crystal's primitive cell and folds its bands.", "HSE06 can open a false gap in a magnetic chalcogenide, pnictide or intermetallic compound of V, Cr, Fe, Co or Ni that is really a metal, or make a real gap far too wide: in one of our tests three times the measured one.", "The remaining notes are on the crystal's structure and ground state.", "r²SCAN can choose the wrong magnetic order, or give one to a crystal that really has none."], "caution": "The crystal's structure or ground state is in some doubt; see the notes after the results.", "values": {"band_gap_eV": 1.47, "gap_type": "indirect", "least_direct_gap_eV": 1.87}, "structure": {"cell": {"a": 2.881, "b": 2.978, "c": 4.138}, "sites": [["Cr", "2a", 0, 0, 0], ["N", "2c", 0.5, 0.5, 0]], "relaxed_in": "r²SCAN", "starting_structure": "a calculated one from the Materials Project"}, "ground_state": {"method": "r²SCAN", "program": "dft", "energy_above_hull_meV_per_atom": 0, "band_gap_eV": 0.28, "magnetic_order": "antiferromagnetic"}, "notes_on_the_results": {"notes": ["The remaining notes are on the crystal's structure and ground state.", "The crystal's structure is within 0.1 Å of space group Fm-3m.", "The crystal's relaxation began in space group Pmmn with 4 atoms in the primitive cell, and ended within 0.03 Å of the higher symmetry of space group Immm.", "In its magnetic order, a distortion shifts atoms by up to 0.08 Å, which is averaged out in the structure that is given.", "Calculated moments can open a gap as narrow as this crystal's in one that is really a metal, as r²SCAN's do in TaSe₂, though a real gap may also be wider."]}, "run_times": {"this_property": ["HSE06 single point with band energies (8 atoms, 108 k-points, bands at 11 k-points, spin-polarised): 17 s on 16 vCPUs (AMD EPYC)."]}}